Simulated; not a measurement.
{"formula": "Co3Ni2Rh2", "space_group": "C2/m", "property": "magnetocrystalline anisotropy and orbital moments", "method": {"name": "r²SCAN with spin–orbit coupling, in the projected form, by second variation, summed by tetrahedra, without the spins' canting", "program": "dft", "known_error": "On 20 ferromagnetic metals in our tests, given their measured structures and orders, it had the measured easy direction for 16 and the anisotropy constant within a factor of two for 10, but another order can reverse its sign. r²SCAN has no unique form for spins that can tilt. On 60 random magnets with small cells, in the DFT code but with smearing, older PAW data and coarser k-meshes, the spin–orbit part in its multicollinear form, which we trust less, differed from the projected form's by a median of 21%, and had the other sign for 6."}, "notes": ["The anisotropy field is 2K/M, the magnetic hardness is √(K/μ₀M²), and the bound on the energy product is for a coercivity as large as that field.", "The anisotropy is for 0 K, and includes the dipolar energy. We haven't tested the orbital moments against measurements.", "An element's sites are numbered as they come in the structure.", "The remaining notes are on the crystal's structure and ground state.", "r²SCAN puts the magnetic metals Cr, Fe and Co too low in energy beside many of their compounds, so one that has been made can seem unstable, most of all where that element is among its competing phases.", "r²SCAN can give a metal moments that are too large, or that the real one lacks, and can choose the wrong order."], "caution": "Some of these results are doubtful; see the notes after them.", "values": {"anisotropy_constant_MJ_per_m3": 0.35, "anisotropy_energy_meV_per_magnetic_atom": 0.036, "easy_axis": "[1 0 −0.22]", "hard_axis": "b", "direction_is_clear_of_the_k_point_error": true, "anisotropy_field_T": 0.68, "magnetic_hardness_parameter": 0.52, "bound_on_the_energy_product_kJ_per_m3": 330, "spin_magnetisation_T": 1.29, "orbital_moments_μB": {"spins along [1 0 −0.22]": {"Co1": 0.082, "Co2": 0.084, "Ni": 0.057, "Rh": 0.052}, "spins along [0.26 0 1]": {"Co1": 0.089, "Co2": 0.089, "Ni": 0.057, "Rh": 0.054}}}, "structure": {"cell": {"a": 10.819, "b": 2.596, "c": 6.247, "beta": 110.01}, "sites": [["Co", "2a", 0, 0, 0], ["Co", "4i", 0.2881, 0, 0.8667], ["Ni", "4i", 0.4208, 0, 0.2714], ["Rh", "4i", 0.1371, 0, 0.4218]], "relaxed_in": "r²SCAN", "starting_structure": "a calculated one from the Alexandria database"}, "ground_state": {"method": "r²SCAN", "program": "dft", "energy_above_hull_meV_per_atom": 55, "magnetic_order": "ferromagnetic"}, "notes_on_the_results": {"notes": ["Spin–orbit coupling is added to the collinear state by second variation. In r²SCAN the spin moments within atomic spheres are Co1 2.10, Co2 2.08, Ni 0.90, Rh 0.80 μB. The magnetic atoms are taken to be those of Co1, Co2 and Ni.", "The easiest direction is [1 0 −0.22]. Spins along [0.26 0 1] cost 0.0361 meV per magnetic atom more, and along b, the hardest, 0.1479. The barrier between the first two is K = 0.351 MJ/m³, to within about 0.059 from the k-points and how they are summed.", "In meV per magnetic atom, the energy along [0.26 0 1] less that along [1 0 −0.22] is made of +0.0146 from spin–orbit coupling in second variation with smearing, +0.0122 from removing the smearing and +0.0092 from the dipolar fields between the atoms (without a sample's shape). Half the change in each element's spin–orbit energy is Co −0.0148, Ni −0.0254, Rh +0.0518. That splits what two elements cause together equally between them, and would add up to the first part if second order were exact. The shares leave out what removing the smearing adds, so they are at best a rough guide to which element causes the anisotropy.", "Orbital moments are means over a site's atoms, projected on orthogonalised (Löwdin) atomic orbitals, in second variation, and positive where parallel to the atom's spin.", "The elements' parts nearly cancel, so second variation may be far off a self-consistent result.", "The dipolar part is summed over the spin density of the run without spin–orbit coupling. It leaves out each atom's field on itself, taking an atom to be all the points that lie nearest to it. With touching spheres as the atoms, it would be +0.0091 meV per magnetic atom, in place of +0.0092.", "In its projected form, r²SCAN sees the spin density only along the direction that is being tested, so a tilt of the spins away from that direction has no exchange field. Symmetry lets the spins cant when they lie along some of these directions. The projected form leaves out the energy of that canting, which can exceed the whole anisotropy, and reverse its sign.", "The finest k-mesh has 12,960 points. The directions' energies are summed on it by tetrahedra, which have no smearing but converge more slowly with the k-mesh. The density, the spin and orbital moments and the elements' shares have a Gaussian smearing of 0.1 eV. The PAW data and the cutoff, of 561 eV, are the defaults of the DFT code.", "The remaining notes are on the crystal's structure and ground state.", "The ground state leaves out spin–orbit coupling, which is strong on Rh, and can change or remove the moments, and with them the order and any gap."]}, "run_times": {"this_property": ["r²SCAN single point (7 atoms, 480 k-points, spin-polarised): 44 s on 4 vCPUs (Intel Xeon).", "NumPy and SciPy, dipolar sum over the spin density: 5 s on 4 vCPUs (Intel Xeon).", "r²SCAN single point with force-theorem magnetic anisotropy, continued from the converged state, 2 runs (7 atoms, 480 k-points, spin-polarised): 6.9 min (3,840-point k-mesh for the non-self-consistent bands) and 14 min (12,960-point k-mesh for the non-self-consistent bands) on 4 vCPUs (Intel Xeon).", "Together these used 87 vCPU-minutes."]}}